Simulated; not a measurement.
{"formula": "YbCo3P2", "space_group": "Pmmn", "property": "relaxed structure and formation energy", "method": {"name": "r²SCAN", "program": "our DFT code", "known_error": "On magnetic metals in our tests, it missed measured formation enthalpies by 0.08 eV per atom and volumes by 2% on average. Its competing phases and elements may have used any of our builds. Put on one zero, their energies agreed within 0.13 meV per atom in nine of ten, but about one magnetic run in fifty ended in another state."}, "notes": ["A learned potential took the relaxation's first steps, and DFT finished it. No distortion of lower symmetry was looked for, except any that an order of spins or orbitals brings, so the crystal may be unstable against one.", "The values with spin–orbit coupling rest on a further run, with no atom moved and the spins started along c. All the others leave it out. In our tests on six compounds, our DFT code and VASP differed by 0.01 eV per atom on average in the coupling's effect on the formation energy.", "The hull is built from a list of measured and predicted phases of these elements, in the same method. Most of those were relaxed by a learned potential and then loosely by DFT, which in a few left the potential's cell as it was.", "In our tests the cohesive energies of 22 transition metals missed by 0.4 eV per atom on average, and a compound carries its elements' errors in proportion.", "The states at the Fermi level are averaged over about 0.1 eV.", "A label such as Yb1 counts that element's sites, in the structure's order.", "The formation energy is relative to fcc Yb, ferromagnetic fcc Co (lower in r²SCAN than its usual form) and black P (measured enthalpies usually start from red P or else from white P, which lies higher).", "Our list of phases has no other structure of this formula, so none was compared.", "r²SCAN binds trivalent Yb too weakly, by about 0.6 eV for each Yb atom beyond its usual error, and divalent YbCl₂ by 0.4, in our tests against measurement. It also puts Yb's filled 4f levels too high, which narrows the gap of a compound of divalent Yb or closes it. r²SCAN puts the magnetic metals Cr, Fe and Co too low in energy beside many of their compounds, so one that has been made can seem unstable, most of all where that element is among its competing phases. In our tests, the formation energies of CoSb, Co₂P, Zr₂Co, HfCo₂, FeGe, FeSi and Cr₃Si lay about 0.1 to 0.2 eV per atom above measured ones, but those of Pt's alloys with Cr or Fe (CrPt₃, FePt, FePt₃ and Fe₃Pt) lay about as far below.", "r²SCAN can give a metal moments that are too large, or that the real one lacks, and can choose the wrong order."], "caution": "Some of these results are doubtful; see the notes after them.", "values": {"formation_energy_eV_per_atom": -0.823, "energy_above_hull_meV_per_atom": 0, "cohesive_energy_eV_per_atom": 4.65, "band_gap_eV": 0.0, "states_at_fermi_level_per_eV_per_atom": 0.65, "unenhanced_sommerfeld_coefficient_mJ_per_K2_per_mol_of_atoms": 1.53, "density_g_per_cm3": 8.96, "volume_Å3_per_atom": 12.73, "magnetic_order": "ferrimagnetic", "kind_of_order_is_decided_in_this_method": true, "net_moment_μB_per_formula_unit": 0.68, "formation_energy_with_spin_orbit_eV_per_atom": -0.838, "band_gap_with_spin_orbit_eV": 0.0, "states_at_fermi_level_with_spin_orbit_per_eV_per_atom": 1.04, "dimensions_of_bonding": 3, "is_polar": false, "nearest_neighbours_Å": {"Co–P": 2.16, "Yb–P": 2.77, "Yb–Co": 2.81}, "neighbours": {"Yb1": "10 Co at 2.81 to 3.14 Å and 6 P (2 at 2.84 and 4 at 2.92 Å) [YbP₆ trigonal prism; 2 more P at 3.64 Å]", "Yb2": "6 P (2 at 2.77, 2 at 2.82 and 2 at 2.83 Å) and 9 Co at 2.85 to 3.04 Å [YbP₆ trigonal prism; 2 more P at 3.72 to 3.78 Å]", "Co1": "4 P (2 at 2.16 and 2 at 2.23 Å), 6 Co (4 at 2.52 and 2 at 2.72 Å) and 2 Yb at 3.00 Å [CoP₄ tetrahedron, angles 97 to 112°]", "Co2": "5 P (1 at 2.25 and 4 at 2.51 Å) and 8 Co (2 at 2.60, 2 at 2.72 and 4 at 2.74 Å)", "Co3": "3 P (1 at 2.18 and 2 at 2.24 Å) and 6 Yb (2 at 2.81 and 4 at 2.85 Å) [CoP₃ trigonal plane]", "Co4": "4 P (1 at 2.24, 1 at 2.26 and 2 at 2.30 Å), 5 Co (1 at 2.49, 2 at 2.63 and 2 at 2.74 Å) and 3 Yb (2 at 2.96 and 1 at 3.07 Å) [CoP₄ tetrahedron]", "Co5": "4 P (2 at 2.21, 1 at 2.23 and 1 at 2.36 Å), 4 Co (2 at 2.63 and 2 at 2.65 Å) and 4 Yb (1 at 2.97, 2 at 3.01 and 1 at 3.14 Å) [CoP₄ tetrahedron, angles 107 to 113°]", "Co6": "4 P (1 at 2.21, 1 at 2.23 and 2 at 2.27 Å), 5 Co (4 at 2.52 and 1 at 2.60 Å) and 3 Yb (1 at 2.99 and 2 at 3.04 Å) [CoP₄ tetrahedron]", "P1 and P3": "7 Co at 2.16 to 2.51 Å and 2 Yb at 2.77 to 2.84 Å", "P2 and P4": "5 Co at 2.18 to 2.26 Å and 4 Yb at 2.82 to 2.92 Å"}, "shortest_distances_of_other_pairs_Å": {"Yb–Yb": 3.66}, "lowest_mixture_of_other_formulas": [{"formula": "Yb5Co19P12", "space_group": "P-62m", "share_of_atoms": 0.909, "formation_energy_eV_per_atom": -0.779, "structure_is_by_analogy": true}, {"formula": "Yb4P3", "space_group": "I-43d", "share_of_atoms": 0.071, "formation_energy_eV_per_atom": -1.527, "structure_is_by_analogy": true}, {"formula": "Co", "share_of_atoms": 0.02}], "energy_above_that_mixture_meV_per_atom": -6}, "structure": {"origin_choice": 2, "cell": {"a": 3.657, "b": 10.415, "c": 12.027}, "sites": [["Yb", "2a", 0.25, 0.25, 0.0246], ["Yb", "4e", 0.25, 0.07, 0.2942], ["Co", "2a", 0.25, 0.25, 0.489], ["Co", "2b", 0.25, 0.75, 0.3435], ["Co", "2b", 0.25, 0.75, 0.7984], ["Co", "4e", 0.25, 0.1304, 0.7914], ["Co", "4e", 0.25, 0.5469, 0.0687], ["Co", "4e", 0.25, 0.5832, 0.5042], ["P", "2b", 0.25, 0.75, 0.1562], ["P", "2b", 0.25, 0.75, 0.6171], ["P", "4e", 0.25, 0.0947, 0.6076], ["P", "4e", 0.25, 0.5587, 0.8836]], "relaxed_in": "r²SCAN", "before_relaxation": {"source": "a calculated one from the Materials Project", "space_group": "Pmmn", "origin_choice": 2, "cell": {"a": 3.7, "b": 10.541, "c": 12.124}, "sites": [["Yb", "2a", 0.25, 0.25, 0.0257], ["Yb", "4e", 0.25, 0.0698, 0.2943], ["Co", "2a", 0.25, 0.25, 0.4866], ["Co", "2b", 0.25, 0.75, 0.3434], ["Co", "2b", 0.25, 0.75, 0.7999], ["Co", "4e", 0.25, 0.1303, 0.7906], ["Co", "4e", 0.25, 0.5482, 0.0691], ["Co", "4e", 0.25, 0.5826, 0.5054], ["P", "2b", 0.25, 0.75, 0.158], ["P", "2b", 0.25, 0.75, 0.6183], ["P", "4e", 0.25, 0.0968, 0.607], ["P", "4e", 0.25, 0.5577, 0.8829]]}}, "notes_on_the_results": {"notes": ["Through its 6 P, each Yb shares faces with 2 Yb, edges with 2 Yb and 10 Co, and corners with 4 Yb (Yb–P–Yb 132 to 136°) and 14 Co. Through its 3 to 5 P, each Co shares edges with 2 to 6 Yb and 0 to 10 Co, and corners with 0 to 8 Yb and 8 to 12 Co (Co–P–Co 104 to 148°).", "The relaxed crystal is itself among the listed phases, one from the Materials Project, and the Materials Project or the COD lists a sample in its space group.", "Spin–orbit coupling's change in the states at the Fermi level is so large that it may come from a sharp peak in the density of states, and is then unreliable."]}, "run_times": {"relaxation_and_ground_state": ["The learned potential PET-OMat, first guess at the structure, which DFT may not use (36 atoms): 11 s on 4 vCPUs (Intel Xeon).", "Our DFT code, r²SCAN single point, 40 runs: from 23 s (36 atoms, 108 k-points, light settings) to 7.2 min (72 atoms, 112 k-points, spin-polarised) on 16 vCPUs, summing to 2.1 h.", "Our DFT code, r²SCAN relaxation, 2 runs (spin-polarised): 1.9 min (36 atoms, 90 k-points, 5 steps) and 3.7 min (72 atoms, 112 k-points, 3 steps) on 16 vCPUs.", "Our DFT code, r²SCAN single point, with its SCF unconverged (36 atoms, 108 k-points, spin-polarised, light settings): 20 min on 16 vCPUs (Intel Xeon).", "Our DFT code, r²SCAN single point (36 atoms, 108 k-points, spin-polarised, light settings): 23 min on 32 vCPUs (Intel Xeon).", "Our DFT code, r²SCAN single point with band energies (36 atoms, 224 k-points, bands at 117 k-points, spin-polarised): 6.0 min on 16 vCPUs (Intel Xeon).", "Our DFT code, r²SCAN single point with density of states (36 atoms, 48 k-points, 384-point k-mesh for the density of states, spin-polarised): 56 s on 16 vCPUs (AMD EPYC).", "Our DFT code, r²SCAN+SOC single point with density of states (36 atoms, 48 k-points, 384-point k-mesh for the density of states): 7.3 min on 16 vCPUs (Intel Xeon).", "Together these used 57 vCPU-hours."]}}